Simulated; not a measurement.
{"formula": "As2Se3", "space_group": "P2_1/c", "property": "electric field gradients and quadrupole couplings", "method": {"name": "r²SCAN+rVV10", "program": "dft", "known_error": "In our tests on 74 crystals, 83 quadrupole couplings of various elements lay typically 10% from the measured ones, and within 25% four times in five, though small ones can be far off."}, "notes": ["The gradients are for atoms at rest. Vzz is the tensor's principal value of largest size. A coupling is the size of eQVzz/h, for the isotope's tabulated quadrupole moment Q (Stone, IAEA, INDC(NDS)-0833, 2021). A site's number counts its element's sites in the structure's order.", "The remaining notes are on the crystal's structure and ground state.", "The gap in r²SCAN+rVV10 is typically 20 to 30% too narrow, by our tests."], "structure": {"cell": {"a": 4.327, "b": 10.003, "c": 12.799, "beta": 109.23}, "sites": [["As", "4e", 0.1073, 0.1756, 0.4892], ["As", "4e", 0.3739, 0.1972, 0.7646], ["Se", "4e", 0.1292, 0.6195, 0.5972], ["Se", "4e", 0.3163, 0.0914, 0.3468], ["Se", "4e", 0.441, 0.7022, 0.3782]], "relaxed_in": "r²SCAN+rVV10", "starting_structure": "a measured one from the Crystallography Open Database"}, "values": {"sites": {"As1": {"Vzz_1e21_V_per_m2": -15.5, "asymmetry": 0.1, "Vzz_axis": "at 49° to its shortest bond (to Se)", "isotope": "75As", "quadrupole_coupling_size_MHz": 117, "highest_NQR_line_MHz": 58.4}, "As2": {"Vzz_1e21_V_per_m2": -14.6, "asymmetry": 0.17, "Vzz_axis": "at 60° to its shortest bond (to Se)", "isotope": "75As", "quadrupole_coupling_size_MHz": 110, "highest_NQR_line_MHz": 55.1}, "Se1": {"Vzz_1e21_V_per_m2": -40.9, "asymmetry": 0.5}, "Se2": {"Vzz_1e21_V_per_m2": -40.4, "asymmetry": 0.43}, "Se3": {"Vzz_1e21_V_per_m2": -40.9, "asymmetry": 0.29}}}, "ground_state": {"method": "r²SCAN+rVV10", "program": "dft", "energy_above_hull_meV_per_atom": 0, "magnetic_order": "none"}, "notes_on_the_results": {"notes": ["By Löwdin's projections, As1's p orbital along the axis of Vzz holds 1.13 electrons, and the two across it 0.87 each on average; As2's p orbital along the axis of Vzz holds 1.13 electrons, and the two across it 0.86 each on average. These counts move charge from anions to cations, so they compare only between sites with like neighbours, and to about 0.03 electron. They can explain a change of tens of percent in a gradient, but no smaller one."]}, "run_times": {"this_property": ["r²SCAN+rVV10 single point with electric field gradients (20 atoms, 84 k-points): 14 s on 16 vCPUs (AMD EPYC).", "r²SCAN+rVV10 single point (20 atoms, 84 k-points): 78 s on 16 vCPUs (Intel Xeon).", "Together these used 25 vCPU-minutes."]}}